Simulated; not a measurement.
{"formula": "RhPO4", "space_group": "Imma", "property": "spin–orbit splittings at the band edges", "method": {"name": "r²SCAN with spin–orbit coupling", "program": "dft", "known_error": "In our tests on 11 semiconductors with no atom heavier than tellurium, r²SCAN's split-off energies were typically 5% under the measured ones (in Carrier and Wei, arXiv:cond-mat/0403409), while its gaps are usually too narrow, and its spin splittings have had only one test against measurement (Sakano et al., arXiv:1205.3005)."}, "notes": ["The bands, and so the gap, were made self-consistent with spin–orbit coupling, with no atom moved.", "The crystal has an inversion, which with time reversal keeps every level twofold, so no band's spins are split.", "Coordinates of k are in the reciprocal axes of the conventional cell.", "The remaining notes are on the crystal's structure and ground state.", "In our tests on compounds of Rh, Ir, Pd, Pt or Au with oxygen or a halogen, the gap in r²SCAN was typically 30 to 50% narrower than HSE06's, which may itself be too wide."], "values": {"r²SCAN_gap_without_the_coupling_eV": 1.51, "r²SCAN_gap_with_the_coupling_eV": 1.51, "valence_top_at": "near k = (0.33, 0, 0)", "conduction_bottom_at": "Γ", "valence_spin_splitting_meV": 0, "valence_spin_splitting_coefficient_α_eV_Å": 0, "conduction_spin_splitting_meV": 0, "conduction_spin_splitting_coefficient_α_eV_Å": 0}, "structure": {"cell": {"a": 10.419, "b": 13.165, "c": 6.413}, "sites": [["Rh", "4a", 0, 0, 0], ["Rh", "8g", 0.25, 0.1314, 0.25], ["P", "4e", 0, 0.25, 0.0808], ["P", "8g", 0.25, 0.5758, 0.25], ["O", "8h", 0, 0.1535, 0.9522], ["O", "8i", 0.1223, 0.25, 0.2267], ["O", "16j", 0.1373, 0.0069, 0.2223], ["O", "16j", 0.2243, 0.1386, 0.5604]], "relaxed_in": "r²SCAN", "starting_structure": "a calculated one from the Materials Project"}, "ground_state": {"method": "r²SCAN", "program": "dft", "energy_above_hull_meV_per_atom": 0, "magnetic_order": "none"}, "notes_on_the_results": {"notes": ["Without the coupling, neither edge is a threefold level that lies clear of the other bands, so no split-off energy is given."]}, "run_times": {"this_property": ["r²SCAN+SOC single point with band energies (36 atoms, 24 k-points, with a search for the band edges over many further k-points): 33 s on 16 vCPUs (AMD EPYC)."]}}